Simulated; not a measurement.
{"formula": "Mg3Ag2Zn2P4", "space_group": "P-3m1", "property": "optical response and colour of a metal", "method": {"name": "r²SCAN", "program": "dft", "known_error": "In our tests on 21 metals, its reflectance near 633 nm missed the measured one by 4 percentage points in the median, but by 19 to 28 in copper, TiN and AuAl₂, and in an earlier test by 38 in VN."}, "notes": ["The spectrum is that of independent particles, without local fields or spin–orbit coupling. The free electrons' damping isn't calculated, but taken as 0.1 eV. The transitions between bands are smeared by 0.1 eV, and their lifetimes, which would smooth peaks and dips, are left out.", "A reflectance is a flat surface's at normal incidence, and the colour is that of its mirror reflection in daylight. They and ε are means over polarisations. The film is free-standing and has that mean ε, and the sunlight is AM1.5G. The sphere is far smaller than the wavelength, and a value for a range is a mean over photon energy."], "caution": "Some of these results are doubtful; see the notes after them.", "structure": {"cell": {"a": 4.122, "c": 13.463}, "sites": [["Mg", "1a", 0, 0, 0], ["Mg", "2c", 0, 0, 0.2637], ["Ag", "2d", "1/3", "2/3", 0.1483], ["Zn", "2d", "1/3", "2/3", 0.5661], ["P", "2d", "1/3", "2/3", 0.381], ["P", "2d", "1/3", "2/3", 0.8767]], "relaxed_in": "r²SCAN", "starting_structure": "a guess, made by putting other elements into a structure that a learned potential had relaxed, and scaling its cell"}, "values": {"unscreened_plasma_energy_of_free_electrons_eV": null, "polarisation_of_plasmon_and_onset": "none, as they are those of the mean ε", "lowest_plasmon_eV": null, "interband_onset_eV": null, "reflectance_percent": {"450 nm": 46, "550 nm": 42, "633 nm": 39, "650 nm": 39}, "permittivity_at_633_nm": {"ε1": 18, "ε2": 6.2}, "interband_ε2": {"0.5 eV": 5.5, "0.75 eV": 0.93, "1 eV": 1.3, "1.25 eV": 2.5, "1.5 eV": 3.3, "2 eV": 6.6, "3 eV": 17, "5 eV": 11}, "colour_CIELAB": {"L*": 71, "a*": -1, "b*": -5, "C*": 5}, "sunlight_absorbed_by_an_opaque_piece_percent": 62, "daylight_through_a_10_nm_film_percent": 33, "width_of_hyperbolic_range_eV": 0.1, "absorption_of_a_small_sphere_in_water_um2_per_um3": {"400 to 700 nm": 5.6, "700 to 1350 nm": 1.4}, "mean_interband_ε2_from_800_to_2500_nm": 2.1}, "ground_state": {"method": "r²SCAN", "program": "dft", "energy_above_hull_meV_per_atom": 200, "magnetic_order": "none"}, "notes_on_the_results": {"notes": ["In this method it is a semimetal, whose few free carriers depend on how the Fermi level is smeared. Their plasma energy comes out about 1.5 eV (1.7 across c and 0.7 along c), which is too rough to count as a value, and the plasmon gets none either.", "Up to 8 eV, the mean ε₂ of the transitions between bands has a local peak of 20 at 3.9 eV. It is already over 1 at 0.3 eV, the lowest energy that is looked at, so no onset is given.", "At 633 nm, depending on the polarisation, it reflects 36% across c and 45% along c, a contrast of 8 points by the unrounded values.", "Between 0.5 and 5 eV, a small sphere of it in water absorbs with its most prominent peak at 0.60 eV, where its cross-section for each volume is 9.2 μm² per μm³ and ε is −2.2 + 4.3i for the polarisation that absorbs most. By 5 eV that cross-section has risen further, to 47. The sphere's plasmon needs ε₁ near −3.5 and a small ε₂.", "From 0.44 eV to 0.54 eV the crystal is hyperbolic: ε₁ is negative for one polarisation and positive for another, and in both larger in size than ε₂. The loss matters least at 0.48 eV, where ε is −12 + 11i across c and 6.8 + 3.7i along c. Its lower end is set by the negative ε₁, and just beyond it ε is −17 + 18i across c. Its upper end is set by the negative ε₁, and just beyond it ε is −5.7 + 6.0i across c."]}, "run_times": {"this_property": ["r²SCAN single point with independent-particle optics (11 atoms, 432 k-points, 116 bands, k·p interpolation between the k-points): 89 s on 4 vCPUs (AMD EPYC)."]}}